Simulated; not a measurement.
{"formula": "C4H8CdO6", "space_group": "P2_1/c", "property": "band gap under pressure", "method": {"name": "r²SCAN+rVV10, from cells of slightly less and more volume with the shape and atoms relaxed, at 0 K", "program": "dft", "known_error": "In our tests of r²SCAN on nine mostly stiff crystals without moments, the gap's dE/d ln V was on average 1.0 eV from the measured one and its dE/dP 7 meV per GPa, though a soft crystal's error per GPa can be many times that."}, "notes": ["The remaining notes are on the crystal's structure and ground state.", "The gap in r²SCAN+rVV10 is typically 20 to 30% too narrow, by our tests."], "caution": "Some of these results are doubtful; see the notes after them.", "structure": {"cell": {"a": 7.104, "b": 14.671, "c": 7.925, "beta": 126.21}, "sites": [["Cd", "4e", 0.1012, 0.1971, 0.094], ["H", "4e", 0.0451, 0.5044, 0.199], ["H", "4e", 0.2299, 0.6597, 0.8281], ["H", "4e", 0.2526, 0.5738, 0.7256], ["H", "4e", 0.2638, 0.5687, 0.4076], ["H", "4e", 0.2907, 0.497, 0.0563], ["H", "4e", 0.406, 0.0595, 0.791], ["H", "4e", 0.4475, 0.1923, 0.941], ["H", "4e", 0.5462, 0.21, 0.8107], ["C", "4e", 0.0775, 0.6387, 0.12], ["C", "4e", 0.1856, 0.5523, 0.2444], ["C", "4e", 0.3613, 0.5082, 0.2199], ["C", "4e", 0.4169, 0.0621, 0.1857], ["O", "4e", 0.0293, 0.1915, 0.3345], ["O", "4e", 0.0899, 0.6586, -0.0269], ["O", "4e", 0.2381, 0.6414, 0.7141], ["O", "4e", 0.2755, 0.0398, 0.2258], ["O", "4e", 0.3765, 0.1297, 0.0695], ["O", "4e", 0.4574, 0.2375, 0.8552]], "relaxed_in": "r²SCAN+rVV10", "starting_structure": "a measured one from the Crystallography Open Database"}, "values": {"gap_slope_with_pressure_meV_per_GPa": null, "gap_slope_with_log_volume_eV": null, "least_direct_gap_slope_with_log_volume_eV": null, "hydrostatic_bulk_modulus_GPa": null}, "ground_state": {"method": "r²SCAN+rVV10", "program": "dft", "energy_above_hull_meV_per_atom": 70, "band_gap_eV": 5.05, "magnetic_order": "none"}, "notes_on_the_results": {"notes": ["Under pressure the structure rearranges, with atoms moving by up to 0.18 Å, so the numbers that follow may be far off, and don't count as results. With 2% less and more volume (steps of 0.02 in ln V), and the shape and atoms relaxed, the pressure changes by +0.38 and −0.43 GPa, which is a bulk modulus of 20.1 GPa. Each 1% of volume changes a by −0.13%, b by 0.38% and c by 0.26%, and the angles too. The r²SCAN+rVV10 gap changes by −2 meV when squeezed and by −28 meV when stretched. Those make no single slope. The squeezed side alone gives a dE/d ln V of 0.10 eV and the stretched side −1.40, and neither counts as a result. The least direct gap changes by −2 meV when squeezed and by −28 meV when stretched. Those make no single slope. The squeezed side alone gives a dE/d ln V of 0.10 eV and the stretched side −1.40, and neither counts as a result.", "The remaining notes are on the crystal's structure and ground state.", "The crystal's relaxation moved far from the starting structure.", "Its volume ends 8% smaller than in the measured structure from which it began. The calculation leaves out thermal and zero-point expansion."]}, "run_times": {"this_property": ["r²SCAN+rVV10 relaxation in a fixed cell, 9 runs (76 atoms, 60 k-points): from 51 s (6 steps) to 4.2 min (9 steps) on 16 vCPUs, summing to 17 min.", "r²SCAN+rVV10 single point with band energies, 3 runs (76 atoms, 18 k-points): from 37 s to 70 s (both of those: bands at 52 k-points) on 16 vCPUs (Intel Xeon), summing to 2.7 min.", "Together these used 5.3 vCPU-hours."]}}